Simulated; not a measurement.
{"series": "a proton's hop in amorphous HfO₂, towards the channel's middle, in a stack of amorphous HfO₂ on amorphous In₃GaZn₂O₈, by its depth at interface 1, amorphous In₃GaZn₂O₈ under amorphous HfO₂", "what_changes": "its depth, and with it the local bonds and strain, which differ from site to site", "about": "These values are gathered from the members' own records, and the series may have further members that aren't given here. A pair of members is compared in the methods that have both. The methods disagree on it if two put it in opposite orders, each by more than any stated margin, and it's otherwise too close to tell if one is within that margin. Signs are counted likewise. A percentage is null where the mean size is within the margin. Agreement between methods doesn't show that they're right.", "quantities": [{"quantity": "the barrier from the start, in eV", "methods_and_checks": ["Plane-wave PAW DFT, with waves that fade out about a cutoff of 510 eV and end at 561, the one k-point (¼, ¼, ¼) and 0.01 eV of Gaussian smearing. A learned potential proposed each route, and r²SCAN and HSE06 each relaxed its ends and its elastic band, unless a member's note says otherwise. The other hybrids are single points on HSE06's path, and the other functionals on r²SCAN's. Each member has its own lowest route, so the partner atoms can differ, as well as what the series changes. A route has a start and an end. Each is this route's own local minimum, with the reactants or the products side by side, and their lowest form can lie well under it. Against 10 measured activation energies of H₂'s reaction with dangling bonds and of the H's loss, with zero-point terms, HSE06 was 0.35 eV off on average (16% of their size). That missed our marks, but beat predicting no change between like cases. The others' mean misses were: HISS 0.36 eV (17%), r²SCAN 0.39 eV (18%). At the Si and Ge of a channel, its barriers counted from H₂ in the gas were on average 0.33 eV too low (21%), and its energies to free an H atom 0.48 eV too high (18%). Some of the measured barriers count from H₂ dissolved in the oxide, which could move that first error by 0.1 eV (6%) either way. Those are all in Si, SiGe, SiC or SiO₂, and no other material's, passivant's or step's energy was checked."], "members": [{"member": "at a depth of 0.4 Å (O182, which was bonded to two Hf, one In and one Zn)", "note": "In HSE06 and r²SCAN the start lies under 0.03 eV below the top, and so is hardly a minimum. The two paths differ in whether In5–O260, In9–O250, Ga20–O218, In5–O191 and In9–O218 change, so some of the functionals' spread may come from that.", "HSE06": 0.0, "HISS": 0.01, "r²SCAN": 0.01}, {"member": "at a depth of 1.1 Å (O109, which was bonded to two Hf and one Zn)", "note": "In r²SCAN the program warned that an end may lie above its minimum, which would make the barrier from it too low. The two paths differ in whether In5–O195 and In5–O260 change, so some of the functionals' spread may come from that.", "HSE06": 1.12, "HISS": 1.22, "r²SCAN": 1.06}, {"member": "at a depth of 2.0 Å (O136, which was bonded to two Hf and one Zn)", "note": "In HSE06 the top still has the end's bonds unstretched. They change between other images, where a top of their own wasn't climbed, and could be higher. In HSE06 the path passes a well of at least 0.73 eV, so it is more than one step, and only one of its tops was climbed. The two paths differ in whether In5–O191, O129–Hf159, Hf171–O182 and Hf143–H261 change, so some of the functionals' spread may come from that. HSE06's end relaxed to another structure than r²SCAN's, with an atom over 0.7 Å away, so their reaction energies and the barriers from there can't be compared.", "HSE06": 1.17, "HISS": 1.19, "r²SCAN": 1.14}, {"member": "at a depth of 5.5 Å (O140, which was bonded to four Hf)", "note": "In r²SCAN an atom over 5 Å away moves by over 0.4 Å between the ends, so the energies may include a change in the stack itself. In r²SCAN another route's end, with the products placed otherwise, lies 0.17 eV under this one's, so the barrier from there is that much higher. The two paths differ in whether In5–O195, In5–O260 and Hf144–O195 change, so some of the functionals' spread may come from that.", "HSE06": 0.31, "HISS": 0.38, "r²SCAN": 0.29}], "agreement": {"margin": 0.05, "all methods": {"on_each_member's_sign": {"agree": 3, "disagree": 0, "too_close_to_tell": 1}, "on_each_pair's_order": {"agree": 5, "disagree": 0, "too_close_to_tell": 1}}, "HISS against HSE06": {"on_each_member's_sign": {"agree": 3, "disagree": 0, "too_close_to_tell": 1}, "on_each_pair's_order": {"agree": 5, "disagree": 0, "too_close_to_tell": 1}, "mean_difference": 0.05, "mean_absolute_difference_as_percent_of_the_mean_size": 7.7, "mean_absolute_difference_in_changes_between_members_as_percent_of_their_mean_size": 7.4}, "r²SCAN against HSE06": {"on_each_member's_sign": {"agree": 3, "disagree": 0, "too_close_to_tell": 1}, "on_each_pair's_order": {"agree": 5, "disagree": 0, "too_close_to_tell": 1}, "mean_difference": -0.025, "mean_absolute_difference_as_percent_of_the_mean_size": 4.6, "mean_absolute_difference_in_changes_between_members_as_percent_of_their_mean_size": 5.1}}}, {"quantity": "the reverse barrier, in eV", "methods_and_checks": ["Plane-wave PAW DFT, with waves that fade out about a cutoff of 510 eV and end at 561, the one k-point (¼, ¼, ¼) and 0.01 eV of Gaussian smearing. A learned potential proposed each route, and r²SCAN and HSE06 each relaxed its ends and its elastic band, unless a member's note says otherwise. The other hybrids are single points on HSE06's path, and the other functionals on r²SCAN's. Each member has its own lowest route, so the partner atoms can differ, as well as what the series changes. A route has a start and an end. Each is this route's own local minimum, with the reactants or the products side by side, and their lowest form can lie well under it. Against 10 measured activation energies of H₂'s reaction with dangling bonds and of the H's loss, with zero-point terms, HSE06 was 0.35 eV off on average (16% of their size). That missed our marks, but beat predicting no change between like cases. The others' mean misses were: HISS 0.36 eV (17%), r²SCAN 0.39 eV (18%). At the Si and Ge of a channel, its barriers counted from H₂ in the gas were on average 0.33 eV too low (21%), and its energies to free an H atom 0.48 eV too high (18%). Some of the measured barriers count from H₂ dissolved in the oxide, which could move that first error by 0.1 eV (6%) either way. Those are all in Si, SiGe, SiC or SiO₂, and no other material's, passivant's or step's energy was checked."], "members": [{"member": "at a depth of 0.4 Å (O182, which was bonded to two Hf, one In and one Zn)", "note": "In HSE06 and r²SCAN the start lies under 0.03 eV below the top, and so is hardly a minimum. The two paths differ in whether In5–O260, In9–O250, Ga20–O218, In5–O191 and In9–O218 change, so some of the functionals' spread may come from that.", "HSE06": 0.37, "HISS": 0.44, "r²SCAN": 0.36}, {"member": "at a depth of 1.1 Å (O109, which was bonded to two Hf and one Zn)", "note": "In r²SCAN the program warned that an end may lie above its minimum, which would make the barrier from it too low. The two paths differ in whether In5–O195 and In5–O260 change, so some of the functionals' spread may come from that.", "HSE06": 0.47, "HISS": 0.52, "r²SCAN": 0.47}, {"member": "at a depth of 2.0 Å (O136, which was bonded to two Hf and one Zn)", "note": "The two functionals' paths differ, so only the values on HSE06's are given here. In HSE06 the top still has the end's bonds unstretched. They change between other images, where a top of their own wasn't climbed, and could be higher. In HSE06 the path passes a well of at least 0.73 eV, so it is more than one step, and only one of its tops was climbed. The two paths differ in whether In5–O191, O129–Hf159, Hf171–O182 and Hf143–H261 change, so some of the functionals' spread may come from that. HSE06's end relaxed to another structure than r²SCAN's, with an atom over 0.7 Å away, so their reaction energies and the barriers from there can't be compared.", "HSE06": 0.67, "HISS": 0.74}, {"member": "at a depth of 5.5 Å (O140, which was bonded to four Hf)", "note": "In r²SCAN an atom over 5 Å away moves by over 0.4 Å between the ends, so the energies may include a change in the stack itself. In r²SCAN another route's end, with the products placed otherwise, lies 0.17 eV under this one's, so the barrier from there is that much higher. The two paths differ in whether In5–O195, In5–O260 and Hf144–O195 change, so some of the functionals' spread may come from that.", "HSE06": 0.19, "HISS": 0.24, "r²SCAN": 0.17}], "agreement": {"margin": 0.05, "all methods": {"on_each_member's_sign": {"agree": 4, "disagree": 0}, "on_each_pair's_order": {"agree": 6, "disagree": 0}}, "HISS against HSE06": {"on_each_member's_sign": {"agree": 4, "disagree": 0}, "on_each_pair's_order": {"agree": 6, "disagree": 0}, "mean_difference": 0.06, "mean_absolute_difference_as_percent_of_the_mean_size": 14.1, "mean_absolute_difference_in_changes_between_members_as_percent_of_their_mean_size": 5.2}, "r²SCAN against HSE06": {"on_each_member's_sign": {"agree": 3, "disagree": 0}, "on_each_pair's_order": {"agree": 3, "disagree": 0}, "mean_difference": -0.01, "mean_absolute_difference_as_percent_of_the_mean_size": 2.9, "mean_absolute_difference_in_changes_between_members_as_percent_of_their_mean_size": 7.1}}}, {"quantity": "the reaction energy, in eV", "methods_and_checks": ["Plane-wave PAW DFT, with waves that fade out about a cutoff of 510 eV and end at 561, the one k-point (¼, ¼, ¼) and 0.01 eV of Gaussian smearing. A learned potential proposed each route, and r²SCAN and HSE06 each relaxed its ends and its elastic band, unless a member's note says otherwise. The other hybrids are single points on HSE06's path, and the other functionals on r²SCAN's. Each member has its own lowest route, so the partner atoms can differ, as well as what the series changes. A route has a start and an end. Each is this route's own local minimum, with the reactants or the products side by side, and their lowest form can lie well under it. Against 10 measured activation energies of H₂'s reaction with dangling bonds and of the H's loss, with zero-point terms, HSE06 was 0.35 eV off on average (16% of their size). That missed our marks, but beat predicting no change between like cases. The others' mean misses were: HISS 0.36 eV (17%), r²SCAN 0.39 eV (18%). At the Si and Ge of a channel, its barriers counted from H₂ in the gas were on average 0.33 eV too low (21%), and its energies to free an H atom 0.48 eV too high (18%). Some of the measured barriers count from H₂ dissolved in the oxide, which could move that first error by 0.1 eV (6%) either way. Those are all in Si, SiGe, SiC or SiO₂, and no other material's, passivant's or step's energy was checked."], "members": [{"member": "at a depth of 0.4 Å (O182, which was bonded to two Hf, one In and one Zn)", "note": "In HSE06 and r²SCAN the start lies under 0.03 eV below the top, and so is hardly a minimum. The two paths differ in whether In5–O260, In9–O250, Ga20–O218, In5–O191 and In9–O218 change, so some of the functionals' spread may come from that.", "HSE06": -0.36, "HISS": -0.42, "r²SCAN": -0.34}, {"member": "at a depth of 1.1 Å (O109, which was bonded to two Hf and one Zn)", "note": "In r²SCAN the program warned that an end may lie above its minimum, which would make the barrier from it too low. The two paths differ in whether In5–O195 and In5–O260 change, so some of the functionals' spread may come from that.", "HSE06": 0.64, "HISS": 0.7, "r²SCAN": 0.59}, {"member": "at a depth of 2.0 Å (O136, which was bonded to two Hf and one Zn)", "note": "The two functionals' paths differ, so only the values on HSE06's are given here. In HSE06 the top still has the end's bonds unstretched. They change between other images, where a top of their own wasn't climbed, and could be higher. In HSE06 the path passes a well of at least 0.73 eV, so it is more than one step, and only one of its tops was climbed. The two paths differ in whether In5–O191, O129–Hf159, Hf171–O182 and Hf143–H261 change, so some of the functionals' spread may come from that. HSE06's end relaxed to another structure than r²SCAN's, with an atom over 0.7 Å away, so their reaction energies and the barriers from there can't be compared.", "HSE06": 0.5, "HISS": 0.44}, {"member": "at a depth of 5.5 Å (O140, which was bonded to four Hf)", "note": "In r²SCAN an atom over 5 Å away moves by over 0.4 Å between the ends, so the energies may include a change in the stack itself. In r²SCAN another route's end, with the products placed otherwise, lies 0.17 eV under this one's, so the barrier from there is that much higher. The two paths differ in whether In5–O195, In5–O260 and Hf144–O195 change, so some of the functionals' spread may come from that.", "HSE06": 0.13, "HISS": 0.14, "r²SCAN": 0.13}], "agreement": {"margin": 0.05, "all methods": {"on_each_member's_sign": {"agree": 4, "disagree": 0}, "on_each_pair's_order": {"agree": 6, "disagree": 0}}, "HISS against HSE06": {"on_each_member's_sign": {"agree": 4, "disagree": 0}, "on_each_pair's_order": {"agree": 6, "disagree": 0}, "mean_difference": -0.0125, "mean_absolute_difference_as_percent_of_the_mean_size": 11.7, "mean_absolute_difference_in_changes_between_members_as_percent_of_their_mean_size": 12.8}, "r²SCAN against HSE06": {"on_each_member's_sign": {"agree": 3, "disagree": 0}, "on_each_pair's_order": {"agree": 3, "disagree": 0}, "mean_difference": -0.01, "mean_absolute_difference_as_percent_of_the_mean_size": 6.2, "mean_absolute_difference_in_changes_between_members_as_percent_of_their_mean_size": 7.0}}}]}